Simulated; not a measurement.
{"formula": "K4ZnCl6", "space_group": "R-3c", "property": "relaxed structure and formation energy", "method": {"name": "r²SCAN+rVV10", "program": "dft"}, "notes": ["A learned potential took the relaxation's first steps, and DFT finished it. No distortion of lower symmetry was looked for, except any that an order of spins or orbitals brings, so the crystal may be unstable against one.", "The hull is built from a list of measured and predicted phases of these elements, in the same method. Most of those were relaxed by a learned potential and then loosely by DFT, which in a few left the potential's cell as it was.", "A label such as K1 counts that element's sites, in the structure's order.", "The formation energy is relative to bcc K, hcp Zn and Cl₂ molecules.", "Our list of phases has no other structure of this formula, so none was compared.", "The gap of a halide in r²SCAN+rVV10 is typically 25 to 35% too narrow, by our tests."], "structure": {"cell": {"a": 11.779, "c": 14.671}, "sites": [["K", "6a", 0, 0, 0.25], ["K", "18e", 0.3748, 0, 0.25], ["Zn", "6b", 0, 0, 0], ["Cl", "36f", 0.0293, 0.1861, 0.402]], "relaxed_in": "r²SCAN+rVV10", "before_relaxation": {"source": "a guess, made by putting other elements into another crystal's structure, and relaxing or resizing it with learned potentials", "space_group": "R-3c", "cell": {"a": 11.94, "c": 14.713}, "sites": [["K", "6a", 0, 0, 0.25], ["K", "18e", 0.3722, 0, 0.25], ["Zn", "6b", 0, 0, 0], ["Cl", "36f", 0.0295, 0.1843, 0.4024]]}}, "values": {"formation_energy_eV_per_atom": -2.067, "energy_above_hull_meV_per_atom": 17, "cohesive_energy_eV_per_atom": 3.27, "band_gap_eV": 4.88, "gap_is_direct": false, "least_direct_gap_eV": 4.94, "density_g_per_cm3": 2.46, "volume_Å3_per_atom": 26.71, "magnetic_order": "none", "dimensions_of_bonding": 3, "is_polar": false, "nearest_neighbours_Å": {"Zn–Cl": 2.5, "K–Cl": 3.02}, "neighbours": {"K1": "6 Cl at 3.02 Å [distorted KCl₆ trigonal prism]", "K2": "8 Cl (2 at 3.14, 2 at 3.16 and 4 at 3.29 Å)", "Zn": "6 Cl at 2.50 Å [ZnCl₆ octahedron]", "Cl": "1 Zn at 2.50 Å and 5 K at 3.02 to 3.29 Å"}, "shortest_distances_of_other_pairs_Å": {"K–Zn": 3.67}, "lowest_mixture_of_other_formulas": [{"formula": "K2ZnCl4", "space_group": "Pna2_1", "share_of_atoms": 0.636, "formation_energy_eV_per_atom": -1.967}, {"formula": "KCl", "space_group": "Fm-3m", "share_of_atoms": 0.364, "formation_energy_eV_per_atom": -2.288, "structure_is_from": "the Materials Project"}], "energy_above_that_mixture_meV_per_atom": 17}, "notes_on_the_results": {"notes": ["The relaxed crystal is itself among the listed phases, one built by analogy with a form of K₄CdCl₆.", "No moments survive from a start with parallel spins.", "The band gap is indirect, from the zone-boundary point k = (0, 0.5, 1) to Γ. The least direct gap lies at Γ. Here k is in the reciprocal axes of the conventional cell."], "on_the_method": {"known_error": "On compounds with a large volume per atom in our tests, it missed measured formation enthalpies by 0.06 eV per atom and volumes by 1.7% on average. Its competing phases and elements may have used any of our builds. Put on one zero, their energies agreed within 0.13 meV per atom in nine of ten, but about one magnetic run in fifty ended in another state."}}, "run_times": {"relaxation_and_ground_state": ["The learned potential PET-MAD, first guess at the structure, which DFT may not use (22 atoms): 11 s on 4 vCPUs (AMD EPYC).", "r²SCAN+rVV10 single point, 2 runs (22 atoms): 5 s (80 k-points) and 7 s (3×3×3 k-mesh, spin-polarised) on 16 vCPUs (AMD EPYC).", "r²SCAN+rVV10 relaxation (22 atoms, 3×3×3 k-mesh, 5 steps): 6 s on 16 vCPUs (AMD EPYC).", "r²SCAN+rVV10 single point with band energies, 2 runs (22 atoms, 3×3×3 k-mesh): 4 s (bands at 9 k-points) and 10 s (bands at 27 k-points) on 16 vCPUs.", "Together these used 9.3 vCPU-minutes."]}}